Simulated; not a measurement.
{"formula": "In4Sb2S9", "space_group": "P-3c1", "property": "Seebeck coefficient against doping and temperature", "of": {"carriers": "electrons"}, "method": {"name": "Boltzmann equation at a constant relaxation time, on r²SCAN's bands with spin–orbit coupling", "program": "The DFT code and BoltzTraP2 26.3.1", "known_error": "In our only tests with gaps over 1 eV in r²SCAN, on three oxides and TiCoSb, whose gaps reach 2.2 eV, it fell short of all 14 measured coefficients, typically by a third. Our checks add no k-points between the lines that a note describes, so a value can occasionally be off by several times what they show, above all where many bands cross near an edge, as in a supercell."}, "notes": ["Each mass is that of one parabolic band with as many electrons and the same conductivity or Seebeck coefficient. Those are of the electrons alone, and count the undoped crystal's own among them.", "The values without an axis are for grains of all orientations side by side.", "While one sign of carrier conducts, the coefficient depends on how the relaxation time changes with energy, and not on its length. The second set of values has scattering in proportion to the density of states, which in doped crystals missed measurements by more, nearly always falling short, and sometimes had the wrong sign.", "The highest power factor is sought among the dopings of 10¹⁷ to 10²¹ per cm³ that give the coefficient the carriers' own sign, and leave the Fermi level within 0.5 eV of the gap.", "Doping only moves the Fermi level in the static crystal's bands, which is crude at 10²¹ per cm³. Phonon drag and polarons are left out, and whether the crystal can be so doped or so heated isn't calculated."], "caution": "Some of these results are doubtful; see the notes after them.", "values": {"net_doping_per_cm3": [1e+18, 1e+19, 1e+20, 1e+21], "seebeck_coefficient_microvolt_per_K": {"300 K": [-599, -403, -215, -56], "600 K": [-680, -482, -285, -101], "900 K": [-576, -518, -322, -130]}, "seebeck_coefficient_with_scattering_by_density_of_states_microvolt_per_K": {"300 K": [-438, -246, -106, null], "600 K": [-590, -393, -212, -70], "900 K": [-578, -458, -267, -95]}, "seebeck_coefficient_by_axis_microvolt_per_K": {"a": {"300 K": [-594, -398, -211, -62], "600 K": [-682, -484, -288, -108], "900 K": [-634, -524, -328, -136]}, "c": {"300 K": [-609, -412, -221, null], "600 K": [-676, -478, -280, -87], "900 K": [-476, -506, -312, -115]}}, "conductivity_over_relaxation_time_1e18_per_ohm_m_s": {"300 K": [0.04, 0.39, 3.8, 32], "600 K": [0.034, 0.34, 3.4, 30], "900 K": [0.04, 0.31, 3.0, 27]}, "conductivity_over_relaxation_time_by_axis_1e18_per_ohm_m_s": {"a": {"300 K": [0.039, 0.39, 3.6, 31], "600 K": [0.033, 0.33, 3.3, 30], "900 K": [0.038, 0.3, 3.0, 27]}, "c": {"300 K": [0.041, 0.41, 4.0, 35], "600 K": [0.036, 0.36, 3.6, 30], "900 K": [0.044, 0.31, 3.1, 26]}}, "undoped_seebeck_coefficient_microvolt_per_K": {"600 K": -297, "900 K": -248}, "undoped_seebeck_coefficient_with_scattering_by_density_of_states_microvolt_per_K": {"600 K": -647, "900 K": -409}, "undoped_seebeck_coefficient_by_axis_microvolt_per_K": {"a": {"600 K": -582, "900 K": -432}, "c": {"600 K": null, "900 K": -13}}, "undoped_conductivity_over_relaxation_time_1e18_per_ohm_m_s": {"600 K": 0.00041, "900 K": 0.023}, "undoped_conductivity_over_relaxation_time_by_axis_1e18_per_ohm_m_s": {"a": {"600 K": 0.00033, "900 K": 0.019}, "c": {"600 K": 0.00057, "900 K": 0.031}}, "undoped_carriers_of_each_sign_per_cm3": {"600 K": 7700000000000000.0, "900 K": 5e+17}, "fermi_level_above_the_conduction_band_bottom_eV": {"300 K": [-0.1, -0.04, 0.03, 0.17], "600 K": [-0.27, -0.15, -0.02, 0.15], "900 K": [-0.45, -0.28, -0.1, 0.13]}, "conductivity_mass_in_electron_masses": {"300 K": [0.71, 0.71, 0.75, 0.88], "600 K": [0.82, 0.82, 0.83, 0.95], "900 K": [0.92, 0.92, 0.93, 1.1]}, "seebeck_mass_in_electron_masses": {"300 K": [2.3, 2.3, 2.3, 1.9], "600 K": [2.1, 2.1, 2.1, 1.8], "900 K": [1.9, 1.9, 1.9, 1.7]}, "highest_power_factor_over_relaxation_time_1e10_W_per_m_K2_s": {"300 K": 19, "600 K": 38, "900 K": 50}, "doping_at_that_power_factor_per_cm3": {"300 K": 2e+20, "600 K": 4e+20, "900 K": 5e+20}, "seebeck_coefficient_at_that_power_factor_microvolt_per_K": {"300 K": -159, "600 K": -168, "900 K": -180}, "gap_of_these_bands_eV": 1.11}, "structure": {"cell": {"a": 6.696, "c": 18.136}, "sites": [["In", "4d", "1/3", "2/3", 0.0211], ["In", "4d", "1/3", "2/3", 0.3164], ["Sb", "4c", 0, 0, 0.1485], ["S", "6f", 0.3167, 0, 0.25], ["S", "12g", 0.035, 0.3739, 0.919]], "relaxed_in": "r²SCAN", "starting_structure": "a calculated one from the Alexandria database"}, "ground_state": {"method": "r²SCAN", "program": "dft", "energy_above_hull_meV_per_atom": 82, "magnetic_order": "none"}, "notes_on_the_results": {"notes": ["The undoped crystal's own electrons and holes change the coefficient by 10 μV/K or more up to 10¹⁸ per cm³ at 900 K, and the second set's often at heavier doping and lower temperature too. Those values hang on the gap, and on giving electrons and holes the same relaxation time. r²SCAN usually makes a gap too narrow. HSE06 gives these bands a gap of 1.43 eV.", "The bands have a gap of 1.11 eV, against a gap of 1.14 eV without spin–orbit coupling.", "The sums count the calculated bands' states within 1.2 eV of the band edges, with BoltzTraP2's limit on the Fermi function's argument (fd._FD_XMAX) set to 60. For the second set, our script finds the mean squared velocity at each energy in bins of 0.005 meV, on up to eight randomly shifted k-meshes.", "BoltzTraP2 interpolated the bands from 837 k-points that symmetry leaves distinct, and misses further points near the edges by about 1 meV. The crystal's lattice planes lie up to 18.1 Å apart, so each k-point near a band edge was put on a line of 16 across the zone, at right angles to those planes. As a check, the sums were repeated with lines of half as many, and with a Fourier series that is smoother from one line to the next, each time with other random shifts. That changes the given tables of Seebeck coefficients and conductivities by 5% or less, with a coefficient's size taken as at least 86 μV/K and at most 500. Any that it changes by over 5%, or doesn't give, is null, as is an axis's coefficient wherever its conductivity is. So is any mass or power factor that rests on one, or itself changes by over 10%, or whose best doping isn't settled.", "The undoped values hang on the gap, and the coefficient above all on the assumption that electrons and holes have the same relaxation time. At 600 K they hold only for a perfect crystal, since a real one's defects can outnumber so few carriers. At 300 K so few carriers cross the gap that they aren't given.", "The remaining notes are on the crystal's structure and ground state.", "Without spin–orbit coupling, a narrow gap in r²SCAN of a compound of Sb, Te, Hg or Tl can be too wide as well as too narrow."]}, "run_times": {"this_property": ["r²SCAN+SOC single point with band energies, 4 runs (30 atoms, 36 k-points): from 50 s (bands at 14 k-points) to 5.3 min (bands at 117 k-points) on 16 vCPUs (Intel Xeon), summing to 14 min.", "r²SCAN+SOC single point with band energies, 4 runs (30 atoms, 36 k-points, bands at 135 k-points): 2.8 to 11 min each on 16 vCPUs (Intel Xeon), summing to 28 min.", "BoltzTraP2, band interpolation and Boltzmann transport, 3 runs (30 atoms, 14 bands): from 15 s (425 irreducible k-points) to 25 s (837 irreducible k-points) on 4 vCPUs (AMD EPYC), summing to 59 s.", "Together these used 11 vCPU-hours."]}}